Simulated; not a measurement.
{"formula": "Rb3PaNp2Te6", "space_group": "C2/m", "property": "band gap", "method": {"name": "HSE06, without phonons or spin–orbit coupling", "program": "dft"}, "notes": ["HSE06 exaggerates a metal's splitting of the spins, and can make a half-metal of one that really has no such gap, or no moments.", "The calculation keeps the crystal's symmetry, so it could miss a gap that needs orbitals or charges to order, or atoms to pair.", "The remaining notes are on the crystal's structure and ground state.", "Few compounds of Pa have been made, so a missing competing phase is likelier than usual.", "A partly filled 5f shell has several states in r²SCAN, and a calculation can end in one that is up to 0.1 eV per atom above the lowest, with another gap and another ranking of the magnetic orders. In our tests, r²SCAN's volumes for metals with moments on uranium, plutonium or americium ran from 6% too small to 15% too large.", "The ground state's moments on protactinium and neptunium are the spins alone, without the orbital moments that spin–orbit coupling brings. The real moments on protactinium and neptunium, and their order, may be quite different, and in many such metals they vanish.", "DFT can miss strong correlation in the 5f bands of protactinium and neptunium, so the real states at the Fermi level may be quite different.", "r²SCAN+rVV10 can give a metal moments that are too large, or that the real one lacks, and can choose the wrong order."], "caution": "Some of these results are doubtful; see the notes after them.", "values": {"band_gap_eV": 0.0, "gap_of_one_spin_eV": 2.46}, "structure": {"cell": {"a": 7.944, "b": 13.698, "c": 8.866, "beta": 107.21}, "sites": [["Rb", "2a", 0, 0, 0], ["Rb", "4g", 0, 0.3325, 0], ["Pa", "2d", 0, 0.5, 0.5], ["Np", "4h", 0, 0.1678, 0.5], ["Te", "4i", 0.239, 0, 0.7076], ["Te", "8j", 0.2353, 0.3349, 0.7078]], "relaxed_in": "r²SCAN+rVV10", "starting_structure": "a calculated one from the Alexandria database"}, "ground_state": {"method": "r²SCAN+rVV10", "program": "dft", "energy_above_hull_meV_per_atom": 10, "band_gap_eV": 0.0, "band_gap_with_spin_orbit_eV": 0.0, "magnetic_order": "ferromagnetic", "kind_of_order_is_decided_in_this_method": false}, "notes_on_the_results": {"notes": ["It is a half-metal in HSE06: the minority spin has a gap of 2.46 eV, with the Fermi level about 2.1 eV above the gap's lower edge.", "HSE06's state is the lower of two that were found with the d or f orbitals filled differently, by 7 meV per atom.", "In r²SCAN+rVV10 it is a half-metal too.", "The remaining notes are on the crystal's structure and ground state.", "The magnetic order is undecided, since the states that were compared may fill their orbitals differently."], "on_the_method": {"known_error": "In our tests HSE06 and r²SCAN disagreed on which magnets are half-metals, as on Co₂MnSi and Co₂FeSi, and we have no test of one spin's gap against measurement."}}, "run_times": {"this_property": ["HSE06 single point with band energies, 2 runs (12 atoms, 36 k-points, bands at 7 k-points, spin-polarised): 19 to 32 min each on 32 vCPUs (Intel Xeon).", "PBEsol+U single point, 3 runs (12 atoms, 8 k-points, spin-polarised): 48 s to 6.8 min each on 4 vCPUs (Intel Xeon), summing to 8.5 min.", "PBEsol+U search for the lowest filling of the orbitals (12 atoms, 8 k-points, spin-polarised, light settings): 5.9 min on 4 vCPUs (Intel Xeon).", "Together these used 28 vCPU-hours."]}}